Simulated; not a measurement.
{"material": "amorphous SiO₂/largely crystalline HfO₂ with an oxide layer of Tb, at 10.9×10¹⁴ cations/cm²", "family": "thinner and thicker dipole layers between amorphous silica and largely crystalline hafnia", "design": {"dopant": "Tb", "codopant": null, "share": 50, "cations": 12}, "added_cations_1e14_per_cm2": {"Tb": 10.88}, "method": "Learned potentials made this structure. NEP89 quenched the two films, and PET-MAD relaxed them, and then, with every mass set to 25 u, melted the middle of the stack at 5000 K, held it at 3200 K for 4.5 ps, cooled it to 1400 K in 9 ps and then to 100 K, and relaxed it. r²SCAN in our DFT code at 500 eV (PAW, Γ point, dipole correction) then relaxed it for up to 12 steps, towards 0.12 eV/Å. Atoms tagged 0 stayed where the potentials put them, and those tagged 2 moved as one body. The undoped stacks' and crystalline oxides' values were calculated beforehand in our DFT code, with the same PAW files. A threshold shift is the vacuum step of a blank, which is the same stack with a layer of HfO₂, less this stack's. The learned potential is poor for open 4f shells, so it melted Y in place of Tb, and only the DFT relaxation tells the two apart. There Tb is trivalent, with its 4f electrons held in the core, so their levels are left out of the gap. The blank's layer has as many cations as this one. What HSE06 adds to the blank is taken from a blank with eight. No cell was tested for whether bonds still join the silica to the hafnia.", "check_against_measurements": "At this dose the method failed its check. With La, Al and Y, mean shifts from the blank were 0.37 V off, where predicting no shift gives 0.29, though the three came out in the measured order. From the stack with no layer, which wasn't the check's zero, they were 0.20 V off. The measured values were interpolated or scaled from other doses, and the other elements and quantities are unchecked at this one. No measured shift was compared for Tb.", "limits": "There is no silicon channel, gate metal or fixed charge, and the layer was put at the interface by hand. The potentials have no explicit long-range electrostatics. PET-MAD's energies favour large dipoles more than r²SCAN's do, so it probably exaggerates differences between layers. The slab's free faces can set its gap. The melt's height is fixed by an assumed volume for each oxide, which the added thickness mostly repeats.", "note": "This is one small glass. Its step scatters from glass to glass by 0.6 to 1.2 V, depending on the layer, so only the mean of many is a prediction. A state's shares are as our DFT code divides it among the atoms, and another division would give other shares.", "caution": "Some of these results are doubtful; see the notes after them.", "zero_of_the_shifts": "The blank only adds HfO₂ to HfO₂, which should shift nothing, yet its vacuum step lies 0.41 ± 0.05 V from that of the stack with no layer, for an unknown cause. So the zero of these shifts is unsure by about that much, and those from the blank were mostly more negative than the measured ones.", "threshold_shift_of_all_cells_V": {"mean": -0.633, "standard_error": 0.089, "cells": 128, "mean_from_the_stack_with_no_layer": -0.223}, "r2SCAN": {"vacuum_step_hafnia_less_silica_eV": -1.212, "slab_gap_eV": 4.15, "highest_filled_state_shares": {"O": 0.95, "Si": 0.02, "Hf": 0.0, "Tb": 0.03}, "lowest_empty_state_shares": {"O": 0.4, "Si": 0.0, "Hf": 0.6, "Tb": 0.0}, "threshold_shift_V": -0.225, "largest_force_left_eV_per_angstrom": 0.104, "dopants": {"Tb": {"effective_coordination_number": 5.4, "oxygen_bond_angstrom": 2.273, "share_of_its_oxygens_on_Si": 0.44, "share_of_its_oxygens_on_Hf": 0.53}}, "Si_O_Si_bridges": 39, "oxygens_on_one_Si": 18, "O_O_bonds": 0}, "structure_from_the_learned_potentials": {"cell_angstrom": [10.5, 10.5, 30.0], "elements": "O O O O Si O Si O O O O O Si O O Si Si Si O Si Si O O O Si O Si O O Si O O O Si O O O O O Si Si O O Si O O O O O Si Si O O O O O O Si Si O Si O O O Si Si O O Si O O Si O Hf Hf O O O O O O O O O O O O Hf O O Hf Hf O O O Hf Hf O O Hf O Hf Hf O Hf Hf Hf Hf O O Hf O Hf O O O O O O O O O O Hf O O O O Hf Hf Hf Hf O O O O Hf O Hf O O Hf O O Tb O O Tb O O Tb O Tb O O O Tb Tb Tb O Tb O O O Tb O O Tb Tb O O O Tb O", "tags": "010011110010000101000110111100010010000011101100100010111111000110101101212112222211122112221222111211121121112222121111211121222112122222212111111111111111111111111111111111", "positions_angstrom": [[7.958, 3.794, 7.392], [0.922, 1.411, 11.956], [5.118, 6.359, 5.092], [9.864, 5.05, 5.841], [2.887, 9.658, 9.327], [0.899, 2.864, 9.615], [4.689, 3.803, 12.986], [6.271, 8.727, 9.807], [9.252, 0.925, 7.543], [0.346, 1.408, 5.41], [4.378, 3.325, 11.438], [6.62, 9.999, 7.406], [1.799, 3.466, 8.354], [5.679, 4.941, 7.181], [5.818, 0.955, 5.233], [1.368, 7.702, 11.083], [1.825, 1.175, 6.088], [9.551, 5.387, 13.809], [1.164, 7.209, 6.299], [4.845, 2.131, 5.784], [5.746, 4.946, 5.548], [6.015, 3.705, 9.43], [8.944, 0.674, 13.997], [1.703, 10.051, 6.093], [0.979, 1.403, 10.321], [8.704, 6.038, 12.644], [6.984, 9.871, 10.766], [4.759, 5.744, 10.484], [5.318, 7.782, 7.422], [0.31, 5.913, 6.873], [3.46, 8.271, 5.747], [3.955, 9.925, 13.661], [8.858, 8.914, 8.572], [5.643, 9.071, 8.355], [0.899, 8.404, 12.567], [2.117, 8.838, 8.172], [7.311, 4.863, 5.083], [4.976, 3.59, 5.032], [1.847, 2.175, 7.376], [2.095, 8.552, 6.574], [9.318, 7.448, 9.161], [10.168, 0.398, 9.988], [7.653, 0.469, 9.753], [9.296, 1.217, 5.914], [1.883, 6.272, 11.464], [3.27, 3.851, 9.033], [4.357, 10.012, 8.673], [9.771, 6.56, 7.898], [8.164, 6.666, 9.871], [6.4, 3.652, 7.865], [5.002, 7.804, 5.822], [8.697, 2.614, 5.338], [0.107, 7.857, 10.118], [8.28, 0.032, 5.364], [8.612, 5.101, 15.118], [10.239, 3.922, 13.584], [0.22, 6.459, 14.325], [8.961, 0.021, 8.86], [7.676, 0.283, 14.939], [2.668, 8.651, 10.622], [6.719, 10.214, 5.769], [3.318, 1.574, 5.51], [5.481, 2.404, 7.294], [9.892, 0.937, 17.598], [5.378, 9.574, 13.064], [8.514, 4.124, 5.895], [2.255, 0.584, 9.74], [6.064, 8.851, 5.144], [4.548, 4.198, 10.042], [8.157, 9.172, 11.628], [1.253, 4.799, 7.605], [1.23, 7.679, 14.092], [6.185, 2.363, 23.145], [6.66, 9.173, 20.903], [7.65, 2.361, 24.537], [5.744, 8.997, 19.064], [9.19, 7.679, 17.689], [0.932, 5.864, 23.148], [0.932, 9.368, 23.144], [0.935, 2.367, 23.154], [8.908, 9.377, 22.947], [3.696, 7.617, 24.904], [8.31, 9.586, 19.756], [0.249, 0.626, 21.311], [8.76, 3.895, 17.516], [6.502, 4.109, 24.967], [3.659, 9.378, 22.948], [9.626, 0.624, 19.59], [6.466, 9.876, 14.293], [3.694, 4.115, 24.914], [5.072, 7.612, 23.438], [7.654, 5.86, 24.536], [5.491, 8.003, 12.609], [1.257, 7.616, 24.956], [8.91, 2.364, 22.955], [5.066, 0.614, 23.437], [4.174, 4.14, 18.906], [0.334, 9.272, 19.297], [4.066, 8.173, 16.961], [10.316, 0.617, 23.439], [3.11, 2.391, 18.306], [4.092, 7.521, 19.123], [1.755, 9.325, 20.748], [6.507, 7.612, 24.963], [1.441, 5.801, 20.97], [4.917, 2.189, 15.853], [7.655, 9.365, 24.533], [1.679, 2.417, 21.022], [2.734, 0.757, 20.778], [4.784, 3.968, 16.781], [2.404, 5.864, 24.533], [6.182, 9.363, 23.148], [2.403, 2.365, 24.542], [8.942, 4.116, 24.911], [2.667, 4.157, 20.386], [1.25, 0.614, 24.966], [0.291, 4.042, 21.411], [4.931, 0.36, 16.859], [2.673, 7.329, 20.587], [3.285, 5.869, 18.062], [8.941, 0.613, 24.912], [8.077, 5.962, 19.324], [5.287, 4.144, 21.357], [6.669, 5.844, 20.89], [6.499, 0.614, 24.962], [7.845, 7.553, 21.18], [3.692, 0.617, 24.91], [1.254, 4.118, 24.968], [10.319, 7.617, 23.435], [6.585, 2.551, 20.954], [9.369, 7.587, 19.749], [10.318, 4.113, 23.442], [3.126, 9.309, 19.299], [8.909, 5.866, 22.951], [8.946, 7.618, 24.904], [3.662, 5.862, 22.951], [2.403, 9.368, 24.532], [3.659, 2.369, 22.956], [5.066, 4.11, 23.442], [6.228, 6.837, 16.358], [6.183, 5.86, 23.152], [1.386, 1.834, 17.377], [5.303, 7.639, 21.257], [7.769, 4.174, 21.126], [9.916, 10.176, 12.346], [3.006, 1.705, 15.407], [5.565, 5.177, 13.014], [10.268, 9.38, 16.911], [2.783, 7.235, 14.341], [1.755, 10.455, 17.171], [8.997, 2.982, 15.627], [7.092, 1.67, 15.582], [4.335, 0.631, 19.146], [5.758, 0.566, 21.198], [8.174, 9.769, 16.108], [8.253, 1.95, 19.967], [3.132, 9.798, 15.664], [1.619, 2.845, 13.815], [3.809, 6.488, 12.379], [0.192, 5.921, 19.485], [9.333, 4.035, 19.6], [0.944, 8.953, 15.051], [5.409, 5.818, 19.314], [5.222, 2.633, 13.929], [6.237, 8.947, 16.911], [3.218, 4.348, 13.558], [0.646, 2.736, 15.786], [8.044, 5.916, 17.073], [4.199, 6.122, 16.069], [5.531, 2.594, 19.262], [5.866, 10.479, 11.769], [0.583, 2.346, 19.319], [6.969, 6.548, 11.577], [0.26, 7.66, 21.361]]}, "structure_after_r2SCAN": {"cell_angstrom": [10.5, 10.5, 30.0], "elements": "O O O O Si O Si O O O O O Si O O Si Si Si O Si Si O O O Si O Si O O Si O O O Si O O O O O Si Si O O Si O O O O O Si Si O O O O O O Si Si O Si O O O Si Si O O Si O O Si O Hf Hf O O O O O O O O O O O O Hf O O Hf Hf O O O Hf Hf O O Hf O Hf Hf O Hf Hf Hf Hf O O Hf O Hf O O O O O O O O O O Hf O O O O Hf Hf Hf Hf O O O O Hf O Hf O O Hf O O Tb O O Tb O O Tb O Tb O O O Tb Tb Tb O Tb O O O Tb O O Tb Tb O O O Tb O", "tags": "010011110010000101000110111100010010000011101100100010111111000110101101212112222211122112221222111211121121112222121111211121222112122222212111111111111111111111111111111111", "positions_angstrom": [[7.958, 3.794, 7.392], [0.877, 1.401, 11.95], [5.118, 6.359, 5.092], [9.864, 5.05, 5.841], [2.902, 9.628, 9.334], [0.926, 2.835, 9.619], [4.663, 3.951, 12.968], [6.299, 8.75, 9.795], [9.252, 0.925, 7.543], [0.346, 1.408, 5.41], [4.213, 3.496, 11.441], [6.62, 9.999, 7.406], [1.799, 3.466, 8.354], [5.679, 4.941, 7.181], [5.818, 0.955, 5.233], [1.349, 7.592, 10.91], [1.825, 1.175, 6.088], [9.514, 5.437, 13.585], [1.164, 7.209, 6.299], [4.845, 2.131, 5.784], [5.746, 4.946, 5.548], [5.98, 3.711, 9.43], [8.667, 0.79, 13.871], [1.703, 10.051, 6.093], [0.97, 1.367, 10.319], [8.754, 6.217, 12.446], [6.976, 9.945, 10.73], [4.742, 5.83, 10.362], [5.318, 7.782, 7.422], [0.31, 5.913, 6.873], [3.46, 8.271, 5.747], [3.674, 10.041, 13.284], [8.858, 8.914, 8.572], [5.643, 9.071, 8.355], [0.811, 8.3, 12.321], [2.117, 8.838, 8.172], [7.311, 4.863, 5.083], [4.976, 3.59, 5.032], [1.847, 2.175, 7.376], [2.095, 8.552, 6.574], [9.267, 7.435, 9.118], [10.181, 0.367, 9.97], [7.667, 0.507, 9.706], [9.296, 1.217, 5.914], [1.86, 6.161, 11.305], [3.269, 3.872, 8.985], [4.357, 10.012, 8.673], [9.771, 6.56, 7.898], [8.081, 6.644, 9.751], [6.4, 3.652, 7.865], [5.002, 7.804, 5.822], [8.697, 2.614, 5.338], [0.105, 7.802, 9.971], [8.28, 0.032, 5.364], [8.475, 5.066, 14.786], [10.241, 4.015, 13.293], [0.14, 6.479, 14.262], [8.978, 0.014, 8.854], [7.403, 0.303, 14.786], [2.703, 8.529, 10.557], [6.719, 10.214, 5.769], [3.318, 1.574, 5.51], [5.481, 2.404, 7.294], [9.628, 0.834, 17.189], [5.152, 9.714, 12.834], [8.514, 4.124, 5.895], [2.264, 0.534, 9.798], [6.064, 8.851, 5.144], [4.517, 4.27, 9.998], [8.11, 9.239, 11.636], [1.253, 4.799, 7.605], [1.05, 7.734, 13.867], [5.728, 2.235, 22.745], [6.304, 9.063, 20.574], [7.192, 2.233, 24.138], [5.36, 8.904, 18.792], [8.697, 7.603, 17.315], [0.474, 5.736, 22.748], [0.475, 9.24, 22.745], [0.477, 2.239, 22.755], [8.45, 9.249, 22.548], [3.239, 7.489, 24.504], [7.917, 9.492, 19.38], [-0.201, 0.495, 20.928], [8.414, 3.748, 17.129], [6.045, 3.981, 24.567], [3.202, 9.25, 22.549], [9.26, 0.509, 19.174], [6.131, 10.003, 14.138], [3.237, 3.987, 24.515], [4.615, 7.484, 23.039], [7.197, 5.732, 24.137], [5.357, 8.143, 12.436], [0.8, 7.488, 24.557], [8.453, 2.236, 22.556], [4.609, 0.486, 23.037], [3.874, 4.041, 18.74], [-0.053, 9.142, 18.899], [3.774, 8.063, 16.754], [9.859, 0.489, 23.04], [2.774, 2.309, 18.086], [3.715, 7.418, 18.854], [1.338, 9.191, 20.412], [6.05, 7.484, 24.563], [1.031, 5.681, 20.583], [4.752, 2.156, 15.751], [7.197, 9.237, 24.134], [1.284, 2.299, 20.668], [2.299, 0.614, 20.463], [4.542, 3.927, 16.632], [1.947, 5.736, 24.134], [5.724, 9.235, 22.749], [1.946, 2.237, 24.142], [8.484, 3.988, 24.511], [2.256, 4.046, 20.102], [0.793, 0.486, 24.566], [-0.126, 3.923, 21.03], [4.673, 0.238, 16.613], [2.26, 7.226, 20.315], [2.894, 5.742, 17.874], [8.484, 0.485, 24.512], [7.731, 5.818, 18.972], [4.85, 4.008, 20.885], [6.323, 5.732, 20.524], [6.042, 0.486, 24.563], [7.466, 7.436, 20.794], [3.235, 0.489, 24.511], [0.796, 3.99, 24.569], [9.862, 7.489, 23.035], [6.231, 2.398, 20.572], [8.972, 7.47, 19.352], [9.861, 3.985, 23.043], [2.714, 9.173, 18.994], [8.452, 5.738, 22.551], [8.489, 7.49, 24.504], [3.204, 5.734, 22.551], [1.946, 9.24, 24.132], [3.202, 2.241, 22.557], [4.609, 3.982, 23.042], [5.876, 6.746, 15.952], [5.726, 5.732, 22.752], [1.121, 1.729, 17.065], [4.915, 7.513, 20.896], [7.365, 4.039, 20.77], [9.912, 10.16, 12.46], [2.859, 1.697, 15.197], [5.582, 5.276, 12.864], [9.988, 9.254, 16.573], [2.604, 7.43, 14.206], [1.518, 10.354, 16.829], [8.831, 2.915, 15.225], [6.863, 1.648, 15.525], [3.957, 0.476, 18.846], [5.353, 0.446, 20.842], [7.911, 9.673, 15.818], [7.889, 1.82, 19.588], [2.979, 9.749, 15.37], [1.623, 2.932, 13.625], [3.767, 6.589, 12.252], [-0.175, 5.822, 19.069], [8.955, 3.902, 19.217], [0.555, 9.124, 14.574], [5.111, 5.752, 18.931], [5.147, 2.731, 13.861], [6.01, 8.805, 16.685], [3.256, 4.57, 13.659], [0.489, 2.744, 15.503], [7.644, 5.762, 16.699], [3.838, 5.994, 15.853], [5.232, 2.431, 18.87], [5.79, 10.607, 11.605], [0.214, 2.225, 18.955], [6.922, 6.701, 11.49], [-0.184, 7.544, 20.976]]}, "notes_on_the_results": {"known_limit": "Where our DFT code holds a lanthanide's 4f shell in the core, it uses pslibrary's PAW files with an added f projector. That projector was set by agreement with VASP, so a repeat in VASP isn't wholly independent. "}, "run_times": ["melt and quench of 2 cells with the learned potential PET-MAD, 64 runs (174 atoms): 2,714 to 5,619 s each on 4 vCPUs (AMD EPYC, Intel Xeon).", "r²SCAN relaxation in our DFT code, 128 runs (174 atoms): 144 to 793 s each on 16 vCPUs (AMD EPYC, Intel Xeon).", "HSE06 single point in our DFT code, 4 runs (174 atoms): 538 to 1,112 s each on 16 vCPUs (AMD EPYC, Intel Xeon)."]}